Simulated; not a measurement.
{"formula": "TbDyNBrCl2", "space_group": "C2/m", "property": "relaxed structure and formation energy", "method": {"name": "r²SCAN+rVV10", "program": "our DFT code"}, "notes": ["A learned potential took the relaxation's first steps, and DFT finished it. No distortion of lower symmetry was looked for, except any that an order of spins or orbitals brings, so the crystal may be unstable against one.", "The hull is built from a list of measured and predicted phases of these elements, in the same method. Most of those were relaxed by a learned potential and then loosely by DFT, which in a few left the potential's cell as it was.", "A label such as Cl1 counts that element's sites, in the structure's order.", "Our list of phases has no other structure of this formula, so none was compared.", "Tb and Dy are calculated as trivalent, with their 4f electrons held in the core, so those moments and levels are left out. Their PAW files are pslibrary's, regenerated with an added f projector that was set by agreement with VASP.", "Holding 4f in the core leaves false steps in formation energy from one lanthanide to the next. The energy above the hull mostly cancels these steps. A frozen 4f shell overstates the lanthanides' contraction. In our r²SCAN tests against measured cells, insulators' volumes were typically 2% too large with Pr or Nd and 1 to 2% too small with Dy to Tm, against 0.5% too large with Y, La or Lu.", "The gap in r²SCAN+rVV10 is usually too narrow, but the 4f levels that are left out, above all Pr's and Tb's, can really lie inside a wide gap, and make the real one narrower still."], "structure": {"cell": {"a": 15.795, "b": 3.833, "c": 10.315, "beta": 118.92}, "sites": [["Tb", "4i", 0.1362, 0, 0.2949], ["Dy", "4i", 0.4136, 0, 0.0496], ["N", "4i", 0.426, 0, 0.8426], ["Br", "4i", 0.0538, 0, 0.7224], ["Cl", "4i", 0.2206, 0, 0.1085], ["Cl", "4i", 0.3338, 0, 0.4797]], "relaxed_in": "r²SCAN+rVV10", "before_relaxation": {"source": "a calculated one from the Open Quantum Materials Database", "space_group": "C2/m", "cell": {"a": 17.784, "b": 3.849, "c": 11.234, "beta": 124.87}, "sites": [["Tb", "4i", 0.1373, 0, 0.2931], ["Dy", "4i", 0.4221, 0, 0.0387], ["N", "4i", 0.4254, 0, 0.8424], ["Br", "4i", 0.0412, 0, 0.741], ["Cl", "4i", 0.2078, 0, 0.1178], ["Cl", "4i", 0.3264, 0, 0.4874]]}}, "values": {"formation_energy_eV_per_atom": -2.413, "energy_above_hull_meV_per_atom": 5, "band_gap_eV": 2.08, "gap_is_direct": false, "least_direct_gap_eV": 2.75, "density_g_per_cm3": 5.91, "volume_Å3_per_atom": 22.78, "magnetic_order_without_4f_moments": "none", "dimensions_of_bonding": 3, "is_polar": false, "nearest_neighbours_Å": {"Dy–N": 2.22, "Tb–N": 2.3, "Dy–Cl": 2.74, "Tb–Cl": 2.76, "Dy–Br": 2.88}, "neighbours": {"Tb": "2 N at 2.30 Å (113° apart), 4 Cl (1 at 2.76, 1 at 2.82 and 2 at 2.87 Å) and 1 Br at 2.92 Å", "Dy": "2 N at 2.22 and 2.24 Å (83° apart), 3 Cl (2 at 2.74 and 1 at 3.38 Å), 2 Br at 2.88 Å and 1 Dy at 3.35 Å", "N": "2 Dy at 2.22 and 2.24 Å and 2 Tb at 2.30 Å", "Br": "2 Dy at 2.88 Å and 1 Tb at 2.92 Å", "Cl1": "3 Dy (2 at 2.74 and 1 at 3.38 Å) and 1 Tb at 2.82 Å", "Cl2": "3 Tb (1 at 2.76 and 2 at 2.87 Å)"}, "shortest_distances_of_other_pairs_Å": {"Tb–Dy": 3.72, "Tb–Tb": 3.83}, "lowest_mixture_of_other_formulas": [{"formula": "Tb2NCl3", "space_group": "Pbcn", "share_of_atoms": 0.5, "formation_energy_eV_per_atom": -2.55, "structure_is_by_analogy": true}, {"formula": "Dy2NBr3", "space_group": "P-1", "share_of_atoms": 0.333, "formation_energy_eV_per_atom": -2.15, "structure_is_by_analogy": true}, {"formula": "Dy2NCl3", "space_group": "Pbcn", "share_of_atoms": 0.167, "formation_energy_eV_per_atom": -2.553, "structure_is_by_analogy": true}], "energy_above_that_mixture_meV_per_atom": 5}, "notes_on_the_results": {"notes": ["Through its 2 N, 1 Br and 4 Cl, Tb shares edges with 4 Tb and 4 Dy, and a corner with 1 Dy. Through its 2 N, 2 Br and 3 Cl, Dy shares edges with 4 Tb and 5 Dy, and a corner with 1 Tb.", "The crystal's strongest bonds, judged by their lengths, formed layers before its relaxation, and now form a three-dimensional network. A bond that joins them, Dy–Cl, has shortened from 4.38 to 3.38 Å.", "The formation energy is relative to hcp Tb (taken without spin, though weak 5d moments would lower that metal by about 20 meV per atom in r²SCAN with 4f frozen), hcp Dy (taken without spin, though weak 5d moments would lower that metal by about 20 meV per atom in r²SCAN with 4f frozen), N₂ molecules, solid Br₂ and Cl₂ molecules.", "No moments survive from a start with parallel spins.", "The band gap is indirect, from the zone-boundary point k = (0.5, 0.5, 0) to the zone-boundary point k = (1, 0, 0). The least direct gap lies at the zone-boundary point k = (1, 0, 0). Here k is in the reciprocal axes of the conventional cell."], "on_the_method": {"known_error": "On compounds with a large volume per atom in our tests, it missed measured formation enthalpies by 0.06 eV per atom and volumes by 1.7% on average. Its competing phases and elements may have used any of our builds. Put on one zero, their energies agreed within 0.13 meV per atom in nine of ten, but about one magnetic run in fifty ended in another state."}}, "run_times": {"relaxation_and_ground_state": ["The learned potential PET-OMat, first guess at the structure, which DFT may not use (12 atoms): 12 s on 4 vCPUs (AMD EPYC).", "Our DFT code, r²SCAN+rVV10 single point (12 atoms, 36 k-points, spin-polarised): 24 s on 4 vCPUs (Intel Xeon).", "Our DFT code, r²SCAN+rVV10 single point (12 atoms, 144 k-points): 13 s on 16 vCPUs (Intel Xeon).", "Our DFT code, r²SCAN+rVV10 relaxation, 2 runs (12 atoms, 36 k-points): 9 s (2 steps) and 20 s (9 steps) on 16 vCPUs (Intel Xeon).", "Our DFT code, r²SCAN+rVV10 single point with band energies, 2 runs (12 atoms, 36 k-points): 12 s (bands at 98 k-points) and 12 s (bands at 53 k-points) on 16 vCPUs (Intel Xeon).", "Our DFT code, r²SCAN+rVV10 single point with band energies (12 atoms, 36 k-points, bands at 15 k-points): 17 s on 4 vCPUs (Intel Xeon).", "Together these used 21 vCPU-minutes."]}}